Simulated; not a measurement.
{"formula": "Zn4Al3", "space_group": "P-1", "property": "plasma frequency and Fermi velocity", "method": {"name": "r²SCAN", "program": "The DFT code and BoltzTraP2 26.3.1", "known_error": "In our tests on 28 metals, its plasma frequencies missed the measured ones by 13% in the median and were mostly too high, most of all in the magnets Fe and FeSn, at 1.7 and 2.6 times the measured."}, "notes": ["The sums over the Fermi surface are at 300 K, without spin–orbit coupling. The plasma frequency is Drude's, unscreened. All electrons are taken to have one mean free path λ, which isn't calculated. Correlations that make electrons heavier are left out.", "The remaining notes are on the crystal's structure and ground state.", "The crystal's structure is within 0.1 Å of space group C2/m."], "caution": "Some of these results are doubtful; see the notes after them.", "structure": {"cell": {"a": 3.932, "b": 4.758, "c": 6.269, "alpha": 96.76, "beta": 90.57, "gamma": 113.64}, "sites": [["Zn", "2i", 0.1413, 0.2839, 0.429], ["Zn", "2i", 0.2869, 0.5739, 0.8543], ["Al", "1a", 0, 0, 0], ["Al", "2i", 0.4263, 0.8513, 0.2863]], "relaxed_in": "r²SCAN", "starting_structure": "a calculated one from the Alexandria database"}, "values": {"plasma_frequency_eV": 11.07, "rms_fermi_velocity_1e5_m_per_s": 15.8, "resistivity_times_mean_free_path_1e-16_ohm_m2": 6.56, "lowest_plasma_frequency_eV": 10.36, "highest_plasma_frequency_eV": 11.5, "resistivity_times_mean_free_path_along_best_axis_1e-16_ohm_m2": 6.12, "resistivity_times_mean_free_path_along_worst_axis_1e-16_ohm_m2": 7.35}, "ground_state": {"method": "r²SCAN", "program": "dft", "energy_above_hull_meV_per_atom": 42, "magnetic_order": "none"}, "notes_on_the_results": {"notes": ["The plasma frequency is 11.50 eV at 12° from the normal to the bc plane, 11.31 at 5° from [011] and 10.36 at 17° from [01−1], with a root mean square of 11.07. On their own k-mesh, these sums have 0.28 states per eV and atom at the Fermi level.", "The resistivity times λ is 6.12 × 10⁻¹⁶ Ω m² at 9° from a, 6.33 at 10° from [011] and 7.35 at 19° from [01−1], with a harmonic mean of 6.56.", "A check of the slopes at some points suggests that the interpolation makes the plasma frequency about 4% too low."]}, "run_times": {"this_property": ["r²SCAN single point with band energies, 30 runs (7 atoms, 420 k-points): from 7 s (bands at 320 k-points) to 15 s (bands at 1,145 k-points) on 16 vCPUs, summing to 5.3 min.", "BoltzTraP2, band interpolation and Boltzmann transport, 3 runs (7 atoms): from 11 s (6 bands, 362 irreducible k-points) to 44 s (7 bands, 2,841 irreducible k-points) on 4 vCPUs (AMD EPYC), summing to 69 s.", "BoltzTraP2, band interpolation and Boltzmann transport, 2 runs (7 atoms, 7 bands): 2.6 min (8,020 irreducible k-points) and 16 min (16,906 irreducible k-points) on 32 vCPUs (AMD EPYC).", "Together these used 11 vCPU-hours."]}}